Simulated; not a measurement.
{"series": "Capture at the levels of W_Hf–Y_Zr in Hf₀.₅Zr₀.₅O₂ in hafnia's polar orthorhombic form, with Hf and Zr in alternate (001) planes", "what_changes": "the charge", "about": "These values are gathered from the members' own records, and the series may have further members that aren't given here. A pair of members is compared in the methods that have both. The methods disagree on it if two put it in opposite orders, each by more than any stated margin, and it's otherwise too close to tell if one is within that margin. Signs are counted likewise. A percentage is null where the mean size is within the margin. Agreement between methods doesn't show that they're right.", "quantities": [{"quantity": "the level above the valence band, in eV", "methods_and_checks": ["DFT, in supercells of 120 to 224 sites, with the screened hybrid HSE06, r²SCAN with 1/ε∞ of exact exchange (DD-r²SCAN), the middle-range hybrid HISS and plain r²SCAN. Each has its own band edges and its own curves, along the line between the two charges' minima. A small v is a vacancy. HSE06's levels passed their lab check, missing 55 measured ones, mostly in Si, Ge and GaN, by 0.13 eV on average (10% of the gap), while HISS's and r²SCAN's failed it. HSE06's differences within a host missed by 0.14 eV, nearly their own mean size, its only three in oxides were about 0.4 eV too shallow, and no gate oxide or silicon nitride was checked."], "members": [{"member": "(+1/0)", "HSE06": 3.2, "DD-r²SCAN": 3.47, "HISS": 3.55, "r²SCAN": 2.57}, {"member": "(0/-1)", "HSE06": 3.71, "DD-r²SCAN": 3.96, "HISS": 4.15, "r²SCAN": 3.02}, {"member": "(-2/-3)", "note": "Its own record has further notes.", "HSE06": 5.07, "DD-r²SCAN": 5.53, "HISS": 5.94, "r²SCAN": 4.16}], "agreement": {"margin": 0.03, "all methods": {"on_each_member's_sign": {"disagree": 0}, "on_each_pair's_order": {"disagree": 0}}, "DD-r²SCAN against HSE06": {"on_each_member's_sign": {"disagree": 0}, "on_each_pair's_order": {"disagree": 0}, "mean_difference": 0.327, "mean_absolute_difference_as_percent_of_the_mean_size": 8.2, "mean_absolute_difference_in_changes_between_members_as_percent_of_their_mean_size": 11.2}, "HISS against HSE06": {"on_each_member's_sign": {"disagree": 0}, "on_each_pair's_order": {"disagree": 0}, "mean_difference": 0.553, "mean_absolute_difference_as_percent_of_the_mean_size": 13.9, "mean_absolute_difference_in_changes_between_members_as_percent_of_their_mean_size": 27.8}, "r²SCAN against HSE06": {"on_each_member's_sign": {"disagree": 0}, "on_each_pair's_order": {"disagree": 0}, "mean_difference": -0.743, "mean_absolute_difference_as_percent_of_the_mean_size": 18.6, "mean_absolute_difference_in_changes_between_members_as_percent_of_their_mean_size": 15.0}}}, {"quantity": "the mean of the two charges' relaxation energies, in eV", "methods_and_checks": ["DFT, in supercells of 120 to 224 sites, with the screened hybrid HSE06, r²SCAN with 1/ε∞ of exact exchange (DD-r²SCAN), the middle-range hybrid HISS and plain r²SCAN. Each has its own band edges and its own curves, along the line between the two charges' minima. A small v is a vacancy. These missed their lab check: 20 in HSE06, mostly in GaN, were too large by 0.17 eV on average (53% of their mean), as an offset and not a factor, though changes within a host were good to 28%."], "members": [{"member": "(+1/0)", "HSE06": 1.01, "DD-r²SCAN": 1.04, "HISS": 1.1}, {"member": "(0/-1)", "HSE06": 0.96, "HISS": 1.05, "r²SCAN": 0.87}, {"member": "(-2/-3)", "note": "Its own record has further notes. HSE06's, DD-r²SCAN's, HISS's and r²SCAN's rest on an extended curve.", "HSE06": 1.16, "DD-r²SCAN": 1.19, "HISS": 1.21, "r²SCAN": 1.14}]}, {"quantity": "the classical barrier to capturing an electron, in eV, where the level is in the gap and the curves give one under 2.5", "methods_and_checks": ["DFT, in supercells of 120 to 224 sites, with the screened hybrid HSE06, r²SCAN with 1/ε∞ of exact exchange (DD-r²SCAN), the middle-range hybrid HISS and plain r²SCAN. Each has its own band edges and its own curves, along the line between the two charges' minima. A small v is a vacancy. These missed their lab check: half of 16 in HSE06 were 0.12 to 2.3 eV where the measured activation energy is under 0.09, so a high one doesn't show that the real capture is slow."], "members": [{"member": "(+1/0)", "note": "HSE06's, DD-r²SCAN's, HISS's and r²SCAN's rest on an extended curve."}, {"member": "(0/-1)"}, {"member": "(-2/-3)", "note": "Its own record has further notes. DD-r²SCAN's and r²SCAN's rest on an extended curve.", "HSE06": 0.08, "DD-r²SCAN": 0.03, "HISS": 0.09}]}, {"quantity": "the classical barrier to capturing a hole, in eV, where the level is in the gap and the curves give one under 2.5", "methods_and_checks": ["DFT, in supercells of 120 to 224 sites, with the screened hybrid HSE06, r²SCAN with 1/ε∞ of exact exchange (DD-r²SCAN), the middle-range hybrid HISS and plain r²SCAN. Each has its own band edges and its own curves, along the line between the two charges' minima. A small v is a vacancy. These missed their lab check: half of 16 in HSE06 were 0.12 to 2.3 eV where the measured activation energy is under 0.09, so a high one doesn't show that the real capture is slow."], "members": [{"member": "(+1/0)"}, {"member": "(0/-1)", "note": "HSE06's, DD-r²SCAN's and r²SCAN's rest on an extended curve."}, {"member": "(-2/-3)", "note": "Its own record has further notes. HSE06's is over 2.5."}]}]}